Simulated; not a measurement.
{"material": "amorphous In₇₉Sn₁₁Al₁₀ oxide", "family": "amorphous oxide semiconductors", "design": {"base": "In", "second": "Sn", "second_percent": 11, "third": "Al", "third_percent": 10, "fourth": null, "fourth_percent": 0}, "nominal_atomic_percent": {"Al": 3.91, "In": 30.92, "O": 60.86, "Sn": 4.31}, "method": "One cell of this glass, which learned potentials quenched from the melt and DFT then relaxed. One cell's values scatter about the glass's. Springs kept the hot anions from pairing. So fast a quench leaves more disorder than a real glass has, and the composition may really crystallise or unmix. VASP then calculated the cells in r²SCAN+rVV10 at one k-point, without spin. A cell counts as relaxed if no force is over 0.15 eV/Å. A learned potential proposes how the ions follow a strain or a field, and directions in which it slides are pinned. That can leave one cell's modulus a fifth too high. The moduli are Voigt's averages, an upper bound. Neighbours are counted within 1.32 times the cation's usual distance to its three nearest anions, and their means are over the cations. The mean bond length averages each kind of bond's median. The formation energy is from the elements' crystals and molecules, whose runs had their own cutoff and k-meshes, with no correction. The electrons' responses are plain r²SCAN's. The spectrum is of independent electrons on a finer mesh, with the empty bands raised by HSE06's shift. Tauc's line is fitted where α is 30,000 to 200,000 per cm, and no gap is given where it ends well below the cells' lowest transitions. The index is at 633 nm, from ε∞ in a finite field, with that spectrum's dispersion.", "check_against_measurements": {"summary": "Against measurements on dense films and bulk glasses of oxides and oxynitrides, this method's mean error, and its root-mean-square error in a change, were: density 1% low and 5% (45 cases); Young's modulus 18% low and 21% (29 cases); index 1% high and 3% (34 cases); dielectric constant κ 3% low and 37% (76 cases); Tauc gap 13% low and 23% (31 cases, and 1 with no value). Over amorphous materials of all sorts, they were 1% high and 2% for 50 bond lengths, and 1% high and 13% for 53 coordination numbers. No formation energy or thermal conductivity was compared.", "properties": {"density": {"bar": "met", "least_change_taken_as_resolved": "12%"}, "Young's modulus": {"bar": "missed, with an error in a change of 21% (23% among films), against a bar of 11% and 64% for predicting no change", "least_change_taken_as_resolved": "26%"}, "refractive index": {"bar": "missed, with an error in a change of 4.1% among films, against a bar of 3.5% and 19% for predicting no change", "least_change_taken_as_resolved": "7%"}, "dielectric constant κ": {"bar": "missed, with an error in a change of 37% (45% among films), against a bar of 15% and 90% for predicting no change", "least_change_taken_as_resolved": "57%"}, "mean bond length": {"bar": "missed, with an error in a change of 2.7% among films, against a bar of 2% and 22% for predicting no change", "least_change_taken_as_resolved": "4%"}, "mean coordination number": {"bar": "missed, with an error in a change of 13% (15% among films), against a bar of 10% and 69% for predicting no change", "least_change_taken_as_resolved": "17%"}}}, "atoms_in_the_cell": {"Al": 4, "In": 30, "O": 59, "Sn": 4}, "density_g_per_cm3": 6.559, "youngs_modulus_gpa": 115.663, "mean_coordination": 5.447, "mean_bond_length_angstrom": 2.107, "formation_energy_ev_per_atom": -1.932, "bulk_modulus_gpa": 125.146, "shear_modulus_gpa": 42.967, "failures": [], "structure_from_the_learned_potential": {"cubic_cell_side_angstrom": 10.811, "positions_angstrom": {"Al": [[2.455, 2.834, 1.815], [2.168, 8.838, 1.887], [1.202, 3.963, 7.562], [6.904, 9.523, 4.127]], "In": [[5.602, 8.363, 1.281], [8.084, 6.451, 3.437], [3.551, 5.842, 1.006], [5.391, 5.89, 9.116], [9.251, 9.117, 1.362], [7.375, 0.682, 1.141], [7.806, 7.222, 6.388], [10.753, 7.984, 4.41], [5.836, 0.86, 6.936], [0.618, 5.347, 9.996], [2.73, 7.885, 9.636], [3.155, 3.087, 5.263], [3.227, 2.838, 9.453], [4.541, 0.932, 2.549], [10.143, 2.594, 0.633], [6.146, 4.164, 5.816], [8.233, 1.946, 3.952], [4.814, 6.631, 3.922], [3.408, 9.891, 4.712], [1.007, 10.39, 10.286], [1.96, 0.649, 7.21], [2.515, 6.358, 6.24], [6.228, 3.783, 1.577], [4.411, 0.188, 10.064], [9.664, 1.838, 8.376], [10.61, 7.407, 7.817], [7.566, 8.929, 9.227], [0.798, 0.93, 3.613], [0.488, 5.852, 2.219], [9.353, 10.267, 6.024]], "O": [[5.155, 2.357, 5.67], [1.721, 6.738, 0.285], [7.816, 9.988, 2.6], [3.909, 4.707, 10.022], [1.346, 5.751, 8.028], [3.3, 2.467, 3.297], [9.687, 6.53, 9.607], [6.496, 7.361, 8.056], [2.073, 4.534, 1.787], [10.696, 0.399, 7.27], [9.45, 7.105, 1.795], [8.067, 3.68, 5.112], [2.886, 9.497, 0.217], [6.351, 2.055, 2.802], [6.416, 7.87, 3.158], [4.064, 5.085, 5.366], [8.425, 10.235, 10.576], [2.546, 0.658, 9.18], [0.965, 1.946, 1.817], [7.392, 7.721, 0.186], [3.858, 7.911, 5.354], [6.656, 6.033, 5.022], [5.268, 10.318, 3.875], [1.358, 7.583, 3.003], [3.754, 7.762, 2.229], [1.374, 4.503, 5.71], [1.037, 7.845, 6.127], [7.645, 0.269, 5.157], [1.196, 3.481, 9.389], [6.469, 8.893, 5.842], [10.12, 5.701, 3.97], [4.627, 7.305, 10.513], [10.379, 3.41, 7.23], [6.215, 4.376, 7.869], [5.037, 1.852, 8.776], [4.956, 5.185, 2.369], [1.037, 8.792, 8.878], [5.458, 10.456, 0.954], [2.555, 10.322, 2.881], [3.58, 2.018, 0.686], [10.3, 2.426, 4.468], [0.477, 9.487, 1.284], [3.765, 7.182, 7.92], [10.212, 4.709, 0.785], [8.673, 8.213, 4.643], [6.805, 4.9, 10.404], [10.615, 10.102, 4.375], [8.959, 1.679, 2.014], [8.821, 3.177, 9.773], [8.917, 8.786, 7.544], [7.593, 1.581, 7.871], [5.719, 9.883, 8.635], [9.475, 6.011, 6.568], [6.401, 2.25, 0.164], [2.249, 0.915, 5.201], [4.001, 10.347, 6.731], [7.847, 4.98, 2.027], [2.558, 2.792, 7.312], [10.554, 1.111, 10.085]], "Sn": [[4.995, 8.574, 7.121], [6.884, 3.012, 9.202], [8.463, 5.911, 0.296], [10.027, 4.265, 5.442]]}}, "structure_relaxed_by_dft": {"cubic_cell_side_angstrom": 10.797, "positions_angstrom": {"Al": [[2.452, 2.833, 1.801], [2.191, 8.833, 1.901], [1.196, 3.964, 7.543], [6.874, 9.522, 4.145]], "In": [[5.576, 8.346, 1.268], [8.067, 6.462, 3.429], [3.528, 5.823, 1.002], [5.381, 5.869, 9.102], [9.3, 9.173, 1.484], [7.361, 0.673, 1.142], [7.809, 7.209, 6.395], [10.746, 7.97, 4.414], [5.875, 0.839, 6.856], [0.582, 5.339, 9.968], [2.724, 7.874, 9.628], [3.151, 3.08, 5.258], [3.225, 2.825, 9.425], [4.524, 0.921, 2.559], [10.136, 2.595, 0.603], [6.138, 4.16, 5.787], [8.228, 1.938, 3.927], [4.816, 6.618, 3.912], [3.39, 9.86, 4.737], [1.031, 10.401, 10.298], [1.969, 0.634, 7.215], [2.525, 6.356, 6.231], [6.205, 3.765, 1.553], [4.449, 0.194, 10.034], [9.663, 1.841, 8.344], [10.611, 7.424, 7.814], [7.581, 8.876, 9.251], [0.812, 0.929, 3.591], [0.473, 5.871, 2.192], [9.332, 10.249, 6.009]], "O": [[5.145, 2.353, 5.643], [1.689, 6.724, 0.281], [7.818, 10.029, 2.664], [3.883, 4.694, 9.998], [1.349, 5.751, 8.021], [3.263, 2.451, 3.298], [9.645, 6.544, 9.584], [6.494, 7.329, 8.045], [2.048, 4.527, 1.786], [10.693, 0.411, 7.221], [9.422, 7.128, 1.79], [8.057, 3.675, 5.09], [2.901, 9.476, 0.227], [6.337, 2.049, 2.791], [6.406, 7.891, 3.158], [4.067, 5.076, 5.361], [8.418, 10.16, 10.63], [2.559, 0.674, 9.187], [0.978, 1.915, 1.766], [7.308, 7.647, 0.17], [3.873, 7.89, 5.356], [6.651, 6.039, 5.02], [5.25, 10.329, 3.925], [1.364, 7.579, 3.003], [3.748, 7.739, 2.237], [1.376, 4.514, 5.697], [1.06, 7.866, 6.124], [7.607, 0.301, 5.194], [1.173, 3.468, 9.372], [6.473, 8.908, 5.866], [10.105, 5.709, 3.953], [4.595, 7.268, 10.502], [10.361, 3.415, 7.2], [6.209, 4.367, 7.84], [5.043, 1.845, 8.725], [4.932, 5.159, 2.37], [1.052, 8.814, 8.863], [5.446, 10.439, 0.971], [2.585, 10.314, 2.885], [3.61, 2.047, 0.688], [10.303, 2.442, 4.421], [0.517, 9.504, 1.316], [3.758, 7.161, 7.912], [10.175, 4.714, 0.78], [8.662, 8.219, 4.659], [6.781, 4.866, 10.387], [10.567, 10.094, 4.321], [8.954, 1.685, 1.989], [8.817, 3.201, 9.727], [8.912, 8.781, 7.551], [7.601, 1.553, 7.857], [5.726, 9.834, 8.669], [9.49, 6.013, 6.56], [6.403, 2.218, 0.137], [2.242, 0.892, 5.205], [3.997, 10.324, 6.76], [7.809, 4.984, 2.029], [2.548, 2.791, 7.301], [10.508, 1.08, 10.058]], "Sn": [[4.999, 8.557, 7.14], [6.875, 2.994, 9.167], [8.427, 5.906, 0.295], [10.015, 4.266, 5.413]]}}, "run_times": ["melt and quench on the learned potential PET-MAD-S 1.6 (with VASP's single points, to correct its pressure), 6 runs (97 to 100 atoms): 2,681 to 5,003 s each on 16 vCPUs (AMD EPYC, Intel Xeon).", "r²SCAN+rVV10 relaxation in VASP, 6 runs (97 to 100 atoms): 737 to 2,602 s each on 16 vCPUs (AMD EPYC, Intel Xeon).", "r²SCAN response to a field in VASP, 4 runs (97 to 100 atoms): 2,887 to 3,553 s each on 16 vCPUs (AMD EPYC).", "r²SCAN+rVV10 force constants in VASP, 4 runs (97 to 100 atoms): 1,114 to 1,344 s each on 16 vCPUs (AMD EPYC).", "r²SCAN+rVV10 elastic constants in VASP, 5 runs (97 atoms): 1,244 to 2,326 s each on 16 vCPUs (AMD EPYC, Intel Xeon).", "HSE06 levels in VASP, 4 runs (97 to 100 atoms): 232 to 272 s each on 16 vCPUs (AMD EPYC).", "r²SCAN optical spectrum in VASP, 4 runs (97 to 100 atoms): 1,244 to 1,932 s each on 16 vCPUs (AMD EPYC, Intel Xeon).", "r²SCAN+rVV10 elastic constants in VASP, with no result: 2,047 s on 16 vCPUs (AMD EPYC)."]}